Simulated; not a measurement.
{"material": "amorphous Ge₄₂Te₅₈", "family": "infrared chalcogenide glasses", "design": {"base": "Ge", "second": "Te", "second_percent": 58, "third": null, "third_percent": 0, "fourth": null, "fourth_percent": 0}, "nominal_atomic_percent": {"Ge": 42.0, "Te": 58.0}, "method": "One cell of this glass, which learned potentials quenched from the melt and DFT then relaxed. One cell's values scatter about the glass's. The melts were cooled under a load, which was chosen to bring six trial glasses near their measured densities. So fast a quench leaves more disorder than a real glass has, and the composition may really crystallise or unmix. VASP then calculated the cells in r²SCAN+rVV10 at one k-point, without spin. A cell counts as relaxed if no force is over 0.15 eV/Å. A learned potential proposes how the ions follow a strain or a field, and directions in which it slides are pinned. That can leave one cell's modulus a fifth too high. The moduli are Voigt's averages, an upper bound. Neighbours are counted within 0.4 Å of the sum of their covalent radii but not across four-membered rings, and their means are over the atoms. The mean bond length averages each kind of bond's median. The formation energy is from the elements' crystals and molecules, whose runs had their own cutoff and k-meshes, with no correction. The electrons' responses are plain r²SCAN's. The spectrum is of independent electrons on a finer mesh, with the empty bands raised by HSE06's shift. Tauc's line is fitted where α is 100,000 to 400,000 per cm. The index is at 1550 nm, from that spectrum alone. The index leaves out the defects' absorption, below the Tauc gap or under 0.25 eV in r²SCAN. A nearly gapless cell's index can be a fifth from the others'.", "check_against_measurements": {"summary": "Against measurements on chalcogenide films and glasses, this method's mean error, and its root-mean-square error in a change, were: density 3% low and 4% (32 cases, and 1 with no value); Young's modulus 14% low and 20% (32 cases); index 7% high and 11% (18 cases); dielectric constant κ 4% high and 24% (8 cases, and 2 with no value); Tauc gap 22% low and 29% (27 cases). Over amorphous materials of all sorts, they were 1% high and 2% for 50 bond lengths, and 1% high and 13% for 53 coordination numbers. Between like materials the Tauc gap did no better than predicting no change. There were too few cases to judge dielectric constant κ. No formation energy or thermal conductivity was compared.", "properties": {"density": {"bar": "met", "least_change_taken_as_resolved": "10%"}, "Young's modulus": {"bar": "missed, with an error in a change of 20%, against a bar of 13% and 44% for predicting no change", "least_change_taken_as_resolved": "22%"}, "refractive index": {"bar": "missed, with an error in a change of 11%, against a bar of 3.5% and 22% for predicting no change", "least_change_taken_as_resolved": "13%"}, "mean bond length": {"bar": "missed, with an error in a change of 2.7% among films, against a bar of 2% and 22% for predicting no change", "least_change_taken_as_resolved": "4%"}, "mean coordination number": {"bar": "missed, with an error in a change of 13% (15% among films), against a bar of 10% and 69% for predicting no change", "least_change_taken_as_resolved": "17%"}}, "failed": {"Tauc gap, between like materials": "an error in a change of 29%, against a bar of 9% and 24% for predicting no change"}}, "atoms_in_the_cell": {"Ge": 42, "Te": 58}, "density_g_per_cm3": 5.353, "youngs_modulus_gpa": 25.054, "mean_coordination": 2.88, "mean_bond_length_angstrom": 2.673, "formation_energy_ev_per_atom": 0.06, "refractive_index": 4.423, "bulk_modulus_gpa": 17.458, "shear_modulus_gpa": 9.936, "electronic_dielectric_constant": 15.403, "hse06_gap_between_levels_at_gamma_ev": 0.722, "failures": [], "structure_from_the_learned_potential": {"cubic_cell_side_angstrom": 14.788, "positions_angstrom": {"Ge": [[0.901, 9.58, 14.256], [0.139, 2.779, 11.29], [8.383, 7.435, 0.704], [1.058, 12.044, 2.277], [8.866, 1.187, 8.99], [9.203, 10.199, 13.807], [1.689, 11.726, 11.103], [5.568, 10.622, 4.856], [13.431, 14.506, 9.877], [7.406, 6.457, 2.814], [13.444, 13.843, 13.277], [14.147, 6.957, 1.624], [11.179, 7.127, 12.779], [7.561, 7.605, 6.753], [2.286, 5.214, 13.863], [10.928, 14.506, 1.472], [12.816, 3.616, 3.593], [0.011, 4.842, 2.705], [8.07, 13.267, 2.714], [4.025, 3.307, 2.073], [4.644, 10.23, 8.785], [3.785, 5.333, 3.609], [0.413, 8.986, 4.656], [5.064, 13.973, 7.363], [4.163, 13.444, 1.718], [1.696, 8.003, 8.054], [6.061, 13.056, 5.335], [3.176, 13.535, 10.165], [12.424, 12.873, 4.859], [8.688, 6.837, 8.832], [9.389, 10.649, 4.91], [9.33, 3.014, 1.598], [14.333, 1.5, 7.121], [3.449, 1.02, 12.216], [5.224, 6.869, 6.958], [5.722, 2.992, 8.458], [6.668, 6.859, 12.35], [13.273, 6.692, 14.062], [12.855, 1.065, 4.024], [6.504, 13.714, 9.397], [10.521, 3.211, 9.037], [8.767, 14.267, 0.263]], "Te": [[9.04, 13.321, 9.001], [0.669, 1.322, 4.842], [5.555, 13.542, 14.333], [1.771, 7.916, 1.29], [9.085, 7.196, 4.679], [12.155, 5.745, 10.779], [2.511, 9.275, 10.289], [11.542, 10.954, 6.541], [6.631, 1.26, 10.596], [12.274, 14.71, 7.505], [11.102, 4.902, 1.972], [9.467, 12.672, 13.047], [1.409, 3.403, 1.023], [10.357, 9.083, 1.113], [6.988, 10.752, 2.606], [3.784, 1.387, 7.289], [8.681, 13.302, 5.441], [11.964, 0.814, 11.686], [10.552, 9.404, 11.737], [2.095, 5.542, 8.78], [6.724, 9.015, 14.088], [3.46, 8.635, 6.199], [1.409, 5.786, 4.679], [13.827, 12.081, 10.988], [13.824, 3.954, 7.931], [9.827, 3.597, 6.4], [8.977, 5.755, 13.504], [5.078, 7.576, 2.959], [12.854, 8.213, 3.485], [7.328, 8.482, 10.339], [0.796, 0.82, 13.041], [11.093, 12.132, 2.585], [12.436, 5.116, 5.814], [14.63, 8.146, 12.368], [8.269, 4.53, 9.954], [5.401, 11.949, 10.942], [4.994, 1.599, 14.327], [11.163, 7.471, 8.616], [8.964, 1.967, 14.028], [3.54, 10.992, 2.358], [1.76, 14.471, 1.615], [9.746, 1.17, 3.363], [3.12, 12.266, 7.679], [4.818, 4.718, 14.698], [1.008, 0.704, 9.171], [2.742, 11.231, 13.465], [7.528, 10.201, 6.948], [7.513, 1.79, 6.758], [4.686, 6.472, 9.479], [14.23, 8.87, 7.211], [13.272, 0.84, 1.354], [13.28, 4.223, 13.268], [5.149, 4.61, 5.766], [5.718, 0.009, 3.383], [7.189, 3.848, 2.897], [0.158, 11.831, 4.708], [2.757, 3.568, 11.615], [13.972, 11.116, 0.669]]}}, "structure_relaxed_by_dft": {"cubic_cell_side_angstrom": 14.8, "positions_angstrom": {"Ge": [[0.903, 9.63, 14.249], [0.152, 2.765, 11.257], [8.358, 7.371, 0.707], [1.042, 12.189, 2.261], [8.809, 1.214, 8.987], [9.178, 10.212, 13.918], [1.7, 11.671, 11.058], [5.559, 10.61, 4.849], [13.605, 14.563, 9.8], [7.363, 6.413, 2.818], [13.423, 13.806, 13.169], [14.167, 7.096, 1.662], [11.249, 7.149, 12.824], [7.551, 7.554, 6.8], [2.284, 5.201, 13.898], [10.881, 14.588, 1.4], [12.805, 3.685, 3.585], [14.768, 4.959, 2.711], [8.312, 13.155, 2.766], [3.914, 3.214, 2.092], [4.707, 10.209, 8.791], [3.682, 5.285, 3.655], [0.462, 9.15, 4.681], [5.053, 13.94, 7.383], [4.247, 13.443, 1.827], [1.683, 8.028, 8.106], [6.086, 13.037, 5.348], [3.179, 13.504, 10.17], [12.294, 12.857, 4.883], [8.705, 6.848, 8.87], [9.321, 10.431, 4.817], [9.3, 3.029, 1.679], [14.465, 1.542, 6.988], [3.492, 0.963, 12.254], [5.221, 6.823, 7.066], [5.65, 2.982, 8.433], [6.754, 6.805, 12.304], [13.345, 6.728, 14.11], [12.909, 1.136, 3.881], [6.505, 13.682, 9.418], [10.487, 3.253, 9.05], [8.583, 14.248, 0.279]], "Te": [[9.059, 13.332, 9.017], [0.779, 1.412, 4.687], [5.743, 13.504, 14.465], [1.812, 8.019, 1.298], [9.067, 7.155, 4.698], [12.21, 5.751, 10.795], [2.634, 9.219, 10.364], [11.57, 10.731, 6.346], [6.574, 1.241, 10.607], [12.413, 14.709, 7.41], [11.08, 4.925, 1.952], [9.295, 12.7, 13.055], [1.327, 3.432, 1.023], [10.29, 9.056, 1.258], [7.001, 10.789, 2.577], [3.731, 1.349, 7.144], [8.743, 13.188, 5.457], [11.972, 0.756, 11.555], [10.684, 9.509, 11.926], [2.038, 5.501, 8.791], [6.675, 8.94, 14.139], [3.518, 8.648, 6.293], [1.352, 5.844, 4.736], [13.852, 12.08, 10.9], [13.857, 3.979, 7.857], [9.839, 3.555, 6.397], [9.067, 5.723, 13.529], [5.049, 7.535, 3.044], [12.896, 8.406, 3.54], [7.391, 8.538, 10.374], [0.795, 0.773, 12.971], [10.981, 12.124, 2.386], [12.318, 5.13, 5.832], [14.648, 8.2, 12.352], [8.176, 4.532, 9.925], [5.393, 11.939, 11.005], [5.034, 1.6, 14.416], [11.184, 7.461, 8.65], [8.762, 1.943, 14.126], [3.465, 11.01, 2.374], [1.915, 14.547, 1.552], [9.799, 1.162, 3.406], [3.086, 12.184, 7.715], [4.84, 4.65, 14.775], [1.232, 0.776, 9.021], [2.749, 11.276, 13.453], [7.546, 10.18, 6.913], [7.416, 1.726, 6.75], [4.573, 6.409, 9.58], [14.3, 9.124, 7.257], [13.17, 0.997, 1.171], [13.33, 4.245, 13.301], [5.098, 4.581, 5.808], [5.758, 0.035, 3.487], [7.19, 3.819, 3.019], [0.13, 12.001, 4.703], [2.783, 3.513, 11.701], [14.004, 11.228, 0.599]]}}, "run_times": ["melt and quench on a learned NEP in LAMMPS, and an anneal on PET-MAD-S 1.6, 6 runs (100 atoms): 656 to 902 s each on 4 vCPUs (Intel Xeon).", "r²SCAN+rVV10 relaxation in VASP, 6 runs (100 atoms): 395 to 958 s each on 16 vCPUs (AMD EPYC, Intel Xeon).", "r²SCAN response to a field in VASP (100 atoms): 2,610 s on 16 vCPUs (AMD EPYC).", "r²SCAN+rVV10 force constants in VASP (100 atoms): 658 s on 16 vCPUs (Intel Xeon).", "r²SCAN+rVV10 elastic constants in VASP, 6 runs (100 atoms): 773 to 1,177 s each on 16 vCPUs (AMD EPYC, Intel Xeon).", "HSE06 levels in VASP, 4 runs (100 atoms): 123 to 243 s each on 16 vCPUs (AMD EPYC, Intel Xeon).", "r²SCAN optical spectrum in VASP, 4 runs (100 atoms): 327 to 457 s each on 16 vCPUs (AMD EPYC, Intel Xeon).", "r²SCAN response to a field in VASP, with no result, 3 runs: 69 to 143 s each on 16 vCPUs (AMD EPYC, Intel Xeon)."]}